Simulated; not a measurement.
{"formula": "Tl3LaSb2Te6", "space_group": "C2/m", "property": "orbital make-up of the electronic states", "method": {"name": "r²SCAN+rVV10, with Löwdin's projections of the states", "program": "our DFT code", "known_error": "In our tests on 61 crystals, our DFT code and VASP agreed within 0.05 eV on a centre and 1 point on a share nine times in ten, but another choice of orbitals often changes a share by 10 to 60% of itself, and typically moves a centre by 0.1 eV, or by 0.3 for an early metal's d and 0.7 for a metal's p."}, "notes": ["Our DFT code projects the states on free atoms' orbitals, made orthogonal by Löwdin's method, and our own script averages over energy, so counts and shares are approximate.", "A shell's centre is the mean energy of the middle 80% of its filled states, over all its element's atoms, and its marks are the means around their 10% and 90% points. Its count includes its share of the bonds, so a formally empty shell has one too.", "The shares of the highest filled and the lowest empty state are means over any states that are degenerate with them. Those within 0.3 eV can differ, since a flatter band nearby can outweigh that state.", "The rest of the states lies in shells that aren't named, such as most elements' outer s, or in no orbital, as between the atoms. Most metals' empty p shells aren't projected on, so their neighbours' counts and shares take in part of that weight.", "The d shell of La is wide enough to take in part of the neighbours' states, so its weight in the filled states can be too high.", "The f shell of La is empty in the free atom, so its count is mixed in from other states, and its weight in the filled states depends much on the projection.", "r²SCAN puts the empty f levels of La too low, so their share of the lowest empty states can be too high.", "These states are calculated without spin–orbit coupling, which would split Sb 5p, Te 5p and Tl 6p.", "The remaining notes are on the crystal's structure and ground state.", "Without spin–orbit coupling, a narrow gap in r²SCAN+rVV10 of a compound of Sb, Te, Hg or Tl can be too wide as well as too narrow.", "With spin–orbit coupling a gap in r²SCAN+rVV10 is usually too narrow, so it needn't be nearer the real one than the gap without."], "structure": {"cell": {"a": 7.837, "b": 13.518, "c": 8.293, "beta": 108.22}, "sites": [["Tl", "2a", 0, 0, 0], ["Tl", "4g", 0, 0.3392, 0], ["La", "2d", 0, 0.5, 0.5], ["Sb", "4h", 0, 0.1668, 0.5], ["Te", "4i", 0.2254, 0, 0.7165], ["Te", "8j", 0.248, 0.3271, 0.7232]], "relaxed_in": "r²SCAN+rVV10", "starting_structure": "a calculated one from the Alexandria database"}, "values": {"filled_shells": {"Tl 6s": {"electrons_per_atom": 1.9, "centre_eV": -4.92, "lower_mark_eV": -6.1, "upper_mark_eV": -0.9}, "Tl 6p": {"electrons_per_atom": 1.1, "centre_eV": null, "lower_mark_eV": null, "upper_mark_eV": -1.1}, "La 5d": {"electrons_per_atom": 1.8, "centre_eV": null, "lower_mark_eV": null, "upper_mark_eV": -0.6}, "La 4f": {"electrons_per_atom": 0.2, "centre_eV": -1.32, "lower_mark_eV": -4.3, "upper_mark_eV": -0.5}, "Sb 5s": {"electrons_per_atom": 1.9, "centre_eV": -8.7, "lower_mark_eV": -12.0, "upper_mark_eV": -1.6}, "Sb 5p": {"electrons_per_atom": 2.6, "centre_eV": null, "lower_mark_eV": null, "upper_mark_eV": -2.1}, "Te 5s": {"electrons_per_atom": 1.8, "centre_eV": -10.77, "lower_mark_eV": -11.9, "upper_mark_eV": -7.7}, "Te 5p": {"electrons_per_atom": 4.4, "centre_eV": -2.15, "lower_mark_eV": -4.9, "upper_mark_eV": -0.7}}, "shares_within_0.3_eV_of_the_valence_band_top_percent": {"Te 5p": 58, "Tl 6s": 19, "La 5d": 6, "Sb 5p": 6, "Sb 5s": 3, "Tl 6p": 3, "Te 5s": 2, "La 4f": 1, "the rest": 2}, "shares_within_0.3_eV_of_the_conduction_band_bottom_percent": {"Tl 6p": 35, "Sb 5p": 34, "Te 5p": 11, "Te 5s": 10, "La 4f": 4, "La 5d": 2, "Tl 6s": 1, "the rest": 4}, "shares_of_the_highest_filled_state_percent": {"Te 5p": 60, "Tl 6s": 17, "Sb 5p": 14, "Te 5s": 4, "Tl 6p": 2, "La 4f": 2, "the rest": 1}, "shares_of_the_lowest_empty_state_percent": {"Tl 6p": 45, "Sb 5p": 30, "Te 5s": 14, "Te 5p": 4, "La 4f": 3, "the rest": 3}}, "ground_state": {"method": "r²SCAN+rVV10", "program": "our DFT code", "energy_above_hull_meV_per_atom": 19, "magnetic_order": "none"}, "repeats": [{"of": "the analysis of the shells", "report": ["Where the record gives no value, any figure that this repeat has for it isn't a value either.", "Our own script projected VASP's r²SCAN+rVV10 states of our DFT code's structure on free atoms' orbitals, made orthogonal by Löwdin's method, so counts and shares are approximate.", "Filled states per atom, of the shells that this analysis covers, with their centre, and in brackets their mean energies around the 10% and the 90% mark: Tl 6s, 1.9 electrons at −4.93 eV (−6.15 to −0.94); Tl 6p, 1.1 electrons at −3.73 eV (−11.09 to −1.12); La 5d, 1.9 electrons at −2.67 eV (−9.54 to −0.64); La 4f, 0.2 electrons at −1.34 eV (−4.35 to −0.55); Sb 5s, 1.9 electrons at −8.68 eV (−12.03 to −1.51); Sb 5p, 2.6 electrons at −3.72 eV (−8.66 to −2.11); Te 5s, 1.8 electrons at −10.77 eV (−11.90 to −7.76); Te 5p, 4.3 electrons at −2.16 eV (−4.93 to −0.74).", "Energies are from the valence-band top, and states are counted down to −12 eV, or −17 for Tl 6s, Tl 6p, La 5d, Sb 5s, Sb 5p, Te 5s and Te 5p. A shell may have gaps between its marks, and a little weight in a distant band can pull either one far out. The d shell of La is wide enough to take in part of its neighbours' states, so its count can be too high. The f shell of La is empty in the free atom, so what is counted in it is mixed in from other states, and depends much on the projection."]}, {"of": "the analysis of the band edges", "report": ["Where the record gives no value, any figure that this repeat has for it isn't a value either.", "Our own script projected VASP's r²SCAN+rVV10 states of our DFT code's structure on free atoms' orbitals, made orthogonal by Löwdin's method, so counts and shares are approximate.", "States within 0.3 eV of the valence-band top: 57% Te 5p, 19% Tl 6s, 6% La 5d, 6% Sb 5p, 3% Sb 5s, 3% Tl 6p, 2% Te 5s and 2% La 4f. The highest filled state itself is 59% Te 5p, 17% Tl 6s, 14% Sb 5p, 4% Te 5s, 2% Tl 6p and 2% La 4f. The d shell of La is wide enough to take in part of its neighbours' states, so its share can be too high.", "States within 0.3 eV of the conduction-band bottom: 35% Tl 6p, 35% Sb 5p, 11% Te 5p, 9% Te 5s, 4% La 4f, 1% La 5d, 1% Tl 6s and 3% in other orbitals. The lowest empty state itself is 45% Tl 6p, 30% Sb 5p, 14% Te 5s, 4% Te 5p, 3% La 4f and 3% in other orbitals.", "The analysis covers only Tl 6s, Tl 6p, La 5d, La 4f, Sb 5s, Sb 5p, Te 5s and Te 5p, so any other shell, such as the s of La, counts among the other orbitals, however large its part."]}], "notes_on_the_results": {"notes": ["Part of Tl 6p lies far down, among the s bands, which pull its lower mark down to −11.1 eV, and can pull its centre too, which comes out at −3.79 eV, so neither is given as a value.", "Part of La 5d lies far down, among the s bands, which pull its lower mark down to −9.6 eV, and can pull its centre too, which comes out at −2.67 eV, so neither is given as a value.", "Part of Sb 5p lies far down, among the s bands, which pull its lower mark down to −8.7 eV, and can pull its centre too, which comes out at −3.73 eV, so neither is given as a value.", "Energies are from the valence-band top, and states are counted down to −12 eV, or −17 for Tl 6s, Tl 6p, La 5d, Sb 5s, Sb 5p, Te 5s and Te 5p. A shell may have gaps between its marks, so its centre is a mean and needn't be a level. Weight in a distant band can pull a mark far out, and the centre too."]}, "run_times": {"this_property": ["Our DFT code, r²SCAN+rVV10 single point with density of states (12 atoms, 100 k-points, 567-point k-mesh for the density of states): 72 s on 16 vCPUs (Intel Xeon)."]}}